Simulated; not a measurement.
{"formula": "Ti2PdPt3", "space_group": "Cmmm", "property": "electric field gradients and quadrupole couplings", "method": {"name": "r²SCAN", "program": "our DFT code", "known_error": "These runs use our DFT code's usual PAW data, as the ground state did."}, "notes": ["The gradients are for atoms at rest. Vzz is the tensor's principal value of largest size. A coupling is the size of eQVzz/h, for the isotope's tabulated quadrupole moment Q (Stone, IAEA, INDC(NDS)-0833, 2021). A site's number counts its element's sites in the structure's order.", "Spin–orbit coupling is left out, which can move the gradients at and beside Pt. In our tests it moved some heavy elements' by next to nothing, and Bi's in Bi₂Se₃ by over half.", "The gradients are those of the magnetic state, whose order, uneven filling of the orbitals or slight distortion can give a site a gradient or an asymmetry that the structure's symmetry forbids. Where it makes a site's atoms differ, the largest is given. An NQR line leaves out the hyperfine field of that order, which would split it.", "The remaining notes are on the crystal's structure and ground state.", "r²SCAN can give a metal moments that are too large, or that the real one lacks, and can choose the wrong order."], "caution": "Some of these results are doubtful; see the notes after them.", "structure": {"cell": {"a": 3.966, "b": 11.89, "c": 3.849}, "sites": [["Ti", "4i", 0, 0.338, 0], ["Pd", "2a", 0, 0, 0], ["Pt", "2c", 0.5, 0, 0.5], ["Pt", "4j", 0, 0.169, 0.5]], "relaxed_in": "r²SCAN", "starting_structure": "a calculated one from the Alexandria database"}, "values": {"sites": {"Ti": {"Vzz_1e21_V_per_m2": 0.76, "asymmetry": 0.5, "isotope": "49Ti", "quadrupole_coupling_size_MHz": 4.54, "highest_NQR_line_MHz": 0.948}, "Pd": {"Vzz_1e21_V_per_m2": -4.38, "asymmetry": 0.45, "isotope": "105Pd", "quadrupole_coupling_size_MHz": 69.9, "highest_NQR_line_MHz": 20.2}, "Pt1": {"Vzz_1e21_V_per_m2": -10.8, "asymmetry": 0.15, "Vzz_axis": "along a"}, "Pt2": {"Vzz_1e21_V_per_m2": 11.2, "asymmetry": 0.61, "Vzz_axis": "along c"}}}, "ground_state": {"method": "r²SCAN", "program": "our DFT code", "energy_above_hull_meV_per_atom": 54, "magnetic_order": "ferromagnetic"}, "notes_on_the_results": {"notes": ["By Löwdin's projections in our DFT code, Pt1's d orbitals hold 8.99 electrons, and dxy + dx²−y² − (dxz + dyz)/2 − dz² is 0.00, with z along the axis of Vzz; Pt2's d orbitals hold 8.95 electrons, and dxy + dx²−y² − (dxz + dyz)/2 − dz² is +0.01, with z along the axis of Vzz. These counts move charge from anions to cations, so they compare only between sites with like neighbours, and to about 0.03 electron. A positive imbalance makes Vzz more positive, but uneven p orbitals, which aren't counted, often outweigh it.", "The gradient at Pd, Pt1 and Pt2 is what is left of large parts that cancel. In our repeats of gradients over 0.3 × 10²¹ V/m² that passed our other checks, our DFT code's and VASP's sizes differed by over a quarter at 3 of 36 sites of Pd.", "At Ti and Pd, a coarser mesh of k-points may change the gradient by up to a quarter, or by 0.04 × 10²¹ V/m² where it is small.", "We haven't compared a gradient at Pt1 and Pt2 with measurement, so the known error doesn't cover it."]}, "run_times": {"this_property": ["Our DFT code, r²SCAN single point with electric field gradients (6 atoms, 4,200 k-points, spin-polarised): 69 s on 16 vCPUs (Intel Xeon).", "Our DFT code, r²SCAN single point with electric field gradients on a coarser k-mesh as a check (6 atoms, 2,112 k-points, spin-polarised): 1.9 min on 4 vCPUs (Intel Xeon).", "Our DFT code, r²SCAN single point (6 atoms, 1,080 k-points, spin-polarised): 26 s on 16 vCPUs (AMD EPYC).", "Together these used 33 vCPU-minutes."]}}